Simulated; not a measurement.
{"formula": "RbHg2Se2I", "space_group": "Cmcm", "property": "electric field gradients and quadrupole couplings", "method": {"name": "r²SCAN+rVV10", "program": "dft", "known_error": "These runs use's own PAW data, which differ from the ground state's."}, "notes": ["The gradients are for atoms at rest. Vzz is the tensor's principal value of largest size. A coupling is the size of eQVzz/h, for the isotope's tabulated quadrupole moment Q (Stone, IAEA, INDC(NDS)-0833, 2021).", "Spin–orbit coupling is left out, which can move the gradients at and beside Hg and I. In our tests it moved some heavy elements' by next to nothing, and Bi's in Bi₂Se₃ by over half.", "We haven't compared a gradient at Hg with measurement, so the known error doesn't cover it.", "The remaining notes are on the crystal's structure and ground state.", "The gap in r²SCAN+rVV10 is typically 20 to 30% too narrow, by our tests."], "values": {"sites": {"Rb": {"Vzz_1e21_V_per_m2": -2.0, "asymmetry": 0.56, "isotope": "87Rb", "quadrupole_coupling_size_MHz": 6.46, "highest_NQR_line_MHz": 3.39}, "Hg": {"Vzz_1e21_V_per_m2": -64.5, "asymmetry": 0.13, "Vzz_axis": "towards a neighbouring Se", "isotope": "201Hg", "quadrupole_coupling_size_MHz": 604, "highest_NQR_line_MHz": 303}, "Se": {"Vzz_1e21_V_per_m2": -39.3, "asymmetry": 0.15}, "I": {"Vzz_1e21_V_per_m2": 5.04, "asymmetry": 0.46, "isotope": "127I", "quadrupole_coupling_size_MHz": 83.8, "highest_NQR_line_MHz": 24.2}}}, "structure": {"cell": {"a": 17.48, "b": 7.237, "c": 7.105}, "sites": [["Rb", "4c", 0, 0.1968, 0.25], ["Hg", "8e", 0.3184, 0, 0], ["Se", "8g", 0.1909, 0.2624, 0.25], ["I", "4c", 0, 0.6987, 0.25]], "relaxed_in": "r²SCAN+rVV10", "starting_structure": "a calculated one from the Alexandria database"}, "ground_state": {"method": "r²SCAN+rVV10", "program": "dft", "energy_above_hull_meV_per_atom": 78, "magnetic_order": "none"}, "notes_on_the_results": {"notes": ["Among the atoms of Hg, Vzz lies along 2 different directions.", "The remaining notes are on the crystal's structure and ground state.", "The crystal's relaxation began in space group P2_1/m with 12 atoms in the primitive cell, and ended within 0.03 Å of the higher symmetry of space group Cmcm."]}, "run_times": {"this_property": ["r²SCAN+rVV10 single point with electric field gradients (12 atoms, 100 k-points): 30 s on 4 vCPUs (Intel Xeon)."]}}